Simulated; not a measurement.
{"title": "Selective deposition: HfCp(NMe₂)₃ [(cyclopentadienyl)tris(dimethylamido)hafnium] on a layer of the inhibitor IMe [1,3-dimethylimidazol-2-ylidene] on bare Cu(111)", "layer": {"each_molecule_binds_by": "IMe → C₅H₇N₂* + ½ H₂", "molecules_in_the_full_cell": 5, "molecules_per_nm2": 3.4, "note": "The layer is taken as given here, whether or not it would form and last at a process's temperature."}, "notation": "A star marks what is bound to the surface, and an inhibitor's group is written as its formula in square brackets.", "series": [{"series": "Selective deposition: HfCp(NMe₂)₃ [(cyclopentadienyl)tris(dimethylamido)hafnium] on a layer of IMe [1,3-dimethylimidazol-2-ylidene] on each surface", "what_changes": "the surface"}, {"series": "Selective deposition: each precursor on a layer of IMe [1,3-dimethylimidazol-2-ylidene] on bare Cu(111)", "what_changes": "the precursor"}, {"series": "Selective deposition: HfCp(NMe₂)₃ [(cyclopentadienyl)tris(dimethylamido)hafnium] on a layer of each inhibitor on bare Cu(111)", "what_changes": "the inhibitor"}], "method": {"slab": "The slab was cut from the bulk crystal, with 4 atomic layers. The lowest 2 are held at the bulk's places. Its pattern was then repeated in a wider cell. Learned potentials proposed the layer's packing. For this record DFT relaxed all but the 54 held atoms of the slab's 178 (Cu₁₀₈C₂₅H₃₅N₁₀), in a periodic cell of 13.08 by 13.08 Å at 120° (1.48 nm²) that is 30 Å high. Those atoms and that height are the full layer's.", "dft": "Plane-wave PAW DFT, with a cutoff of 510 eV (around which the plane waves fade out), a 2×2 mesh of k-points shifted from Γ by 0.5 and 0.5 of a step, Gaussian smearing of 0.2 eV and a dipole correction. Each gas is one molecule in a box, at the same cutoff. Structures were converged on r²SCAN+rVV10's own forces, to 0.05 eV/Å, or at worst 0.1, unless a doubt says otherwise, by our optimiser, in which a learned potential only chooses the next point. Each energy is then a single point with a search for lower electronic states, magnetic ones included. The values in optB88-vdW and rev-vdW-DF2 are such single points on r²SCAN+rVV10's structures, and not those methods' own minima or saddles.", "search": "The structures were proposed by the potential PET-MAD (PET-MAD-S 1.6, learned from r²SCAN without spin), with D3(BJ) added. For binding, the whole precursor was dropped on the layer from up to 26 starts, and the lowest were briefly annealed with the layer. A reaction's own start counts as bound too, unless the potential's way in to it has a hump that would hinder it. A lower start behind such a hump is noted, or listed as a reaction if it binds by over 1.8 eV. Each search's energies count from the lowest, in DFT, of a few forms of the layer alone, among them any lower one that it had itself made. These reactions were searched, unless a note says otherwise: the sort that is fastest on the clean face and up to two others, at the roomiest places that the layer leaves, and the likeliest of a few sorts of attack on the inhibitor. For each, the precursor was lowered into the layer from up to 26 starts, held with its bonds half made, and annealed. The lowest structures were climbed to saddles, or scanned along those bonds. Where the top was low, the precursor was also drawn back out by stages, to look for a higher point on its way in. DFT then converged the best path's top and its products, but didn't follow the path between them. A saddle has a negative curvature in DFT along the reacting bonds, and may have soft unstable motions besides. Where none was reached, the top is a structure that springs held, without the springs' energy, which can lie above or below the true saddle. Where the way in has a top too, the values are for the one whose free energy at 500 K is estimated to be higher, and each rate takes whichever is higher by its own method and temperature. A second learned potential also annealed some of the best structures, and its structure is used where DFT found that clearly lower. A lower pose or path, or another reaction altogether, may exist.", "warnings": "The optimiser's points go through the program's interface for dynamics, which can warn of a trajectory's energy whenever the search jumps to an unrelated structure. A real change of electronic state at a given structure shows against its single point, and is then listed as a doubt.", "states": "All of these are r²SCAN+rVV10's, unless a key names another method. An atom's number is its place in the cell, and a bonded neighbour is any atom within about 1.3 times the sum of the covalent radii, which at a saddle can be a mere contact. Energies count from the surface before the step, with any arriving gas far away. Atoms' moments are Hirshfeld's. The dipole is the whole cell's, and is positive where its positive end is on top. The room above a site is the mean distance to the inhibitors' nearest heavy atom from points 1.5, 3 and 4.5 Å above it, each counted up to 6 Å. Positions are those of the precursor and the atoms that hold it, with the vacuum along +z.", "rates": "Rates are by transition-state theory, from each named method's energies on r²SCAN+rVV10's structures, with a value for each temperature. The spread is the range of the methods' logarithms. rev-vdW-DF2 and optB88-vdW are close kin, so their agreement shows little. Gases are ideal, with their translation, rigid rotation, symmetry number and spin. Estimated vibrations come from a rule of ours, which turns a gas's rigid motions into soft vibrations and is fitted to calculated ones, so their prefactors are only typical ones. On 919 calculated states, most of them outside that fit, it misses the free energy's thermal part by 12% on average (about 13-fold in a rate at 280 °C), and by far more with bulky ligands, so it's shifted to match a like calculated state where there is one. For a bulky precursor that is bonded or reacting on an insulator's layer, that shift instead comes from fits of ours to how tightly its structure is held, made on about 4,000 calculated states. With each face left out in turn, they miss those states' thermal part by 5% on average (about threefold in a rate at 250 °C). They're less sure in the most crowded states, and at a top that is no saddle. On a conductor's layer the same fits are used, and are less sure, since they were made on insulators. They're corrected there by half of their mean miss on the clean face, for that precursor or else for others. Every site is taken to cover 0.2 nm², to match the calculated one, to ignore its neighbours and to trap each molecule that strikes it while it's empty. Desorption follows from that by detailed balance. “At once” marks a constant over kT/h, about 10¹³ s⁻¹, where this theory fails and no spread is given. A reaction's rate is how fast an unreacted site is converted for good, if that were its only reaction. A product can fall back until its by-product leaves, or until a further step uses it up, which is assumed to take a second. Only the time that a site spends unreacted is counted, so a rate can exceed that step's. An H atom that splits off an arriving molecule on a metal is assumed not to return. The rate includes the wait for a molecule, so it can't exceed the collisions, and methods that all reach that limit may still differ on the barrier. Tunnelling, other conformers and a weakly bound molecule's free gliding are left out, so the spread isn't the whole error. These are single steps on an ideal face, and not rates of growth."}, "known_errors": ["This method's transition states missed our check against measurements: r²SCAN+rVV10 put 18 of 19, mostly of small molecules on silicon and metals, lower against the gas than experiments do, and was off by 0.38 eV on average (76% of their mean size, or 3.7 decades in a rate at 250 °C), and rev-vdW-DF2 by 0.30 eV (59%). A second check judged r²SCAN+rVV10's mean errors by pass marks that we fixed beforehand. Its measurements are mostly of small molecules, and its desorptions mostly of weakly bound ones, near 200 K. The 55 free-energy barriers to desorption from metals were 22% off, mostly too high, which passes, but is no better than guessing one value for all (rev-vdW-DF2 was 30% off, mostly too low, and misses). Without Au and Ag r²SCAN+rVV10's error is 32%, which would miss. The 31 on bare oxides and graphite were 18% off, which passes (rev-vdW-DF2 was 29% off, and misses). The 20 prefactors of desorption were 1.5 decades off, mostly too high, which only just passes, but is no better than guessing one value for all. The 16 free-energy barriers to a first reaction on metals were 26% off, mostly too low, which misses (rev-vdW-DF2 was 26% off, mostly too low, and misses). The 14 free-energy barriers to a layer's decomposition on metals were 51% off, mostly too high, which misses, and is no better than guessing one value for all (rev-vdW-DF2 was 50% off, and misses). The worst was four times too high, in a perfect layer that left its fragments no free site, and 3 more layers gave no value. The 10 chances that a precursor reacts at a collision were 4.2 decades off, too high in 8, which misses, and is no better than guessing one value for all (rev-vdW-DF2 was 4.0 decades off, too high in 8, and misses). About half of those references are our estimates from the dose that saturates a face, whereas the calculation is for its best site. The 12 chances that H₂ or CH₄ reacts at a collision with a metal were 1.6 decades off, too high in 12, which passes (rev-vdW-DF2 was 1.0 decades off, too high in 10, and passes). The 43 full layers' densities were 27% off, which misses. On metals the outcome was right for 42 of 43 molecules that react on heating, and 18 of 27 that leave whole, which misses. Another 5 of its slowest cases hadn't ended. No rate was checked for a precursor of Mo, Ru or Hf, on a native oxide, or for any precursor on a layer.", "The layer is one packing in a small periodic cell, on an ideal slab, and a missing molecule repeats in every cell. A real layer has a range of gaps, and boundaries and dirt, and can spread aside to make room. A co-reactant can also change it, as by hydrolysing a silane's remaining ligands. So these numbers don't say whether a real film grows. No barrier in a layer has been checked against a measurement.", "Forty cases on layers were searched again, from another seed and with twice the effort. In r²SCAN+rVV10, 76 bound states moved by 0.06 eV on average (5% of the binding), and three were lower by 0.2 to 0.9 eV. 126 reactions' tops moved by 0.15 eV (13% of their mean distance from the gas's level): 12 were lower by 0.2 to 1.3 eV, and 14 higher by 0.2 to 1.0. So the fastest rate at 250 °C moved over a hundredfold on 17 of 75 faces. Both searches share their potentials and their rules for sites, and can miss the same path.", "Outside the rates, energies are electronic ones, extrapolated to no smearing, with no zero-point, thermal or entropy terms and no spin–orbit coupling. They hold for this slab and coverage, and the slab's size wasn't varied for this case.", "These are calculated steps on ideal slabs, and no forecast of whether or where a film grows, even where the methods agree. A rule that we built on such steps called 22 of 50 published cases of selective deposition rightly (44%), where always saying “no selectivity” gets 25."], "on_the_full_layer": {"the_layer_alone": {"room_above_the_roomiest_site_Å": 2.6, "work_function_eV": 1.78, "dipole_e_Å": 2.6}, "binding": {"value": {"quantity": "adsorption energy of the whole precursor, which is negative where it binds", "eV": {"r²SCAN+rVV10": -0.83, "optB88-vdW": -1.02, "rev-vdW-DF2": -0.7}, "agreement": "The slab's 3 methods with dispersion agree on the sign, and span 0.32 eV, or 39% of r²SCAN+rVV10's value."}, "held_by": "no bond or hydrogen bond, going by distances", "shortest_distances_Å": {"its H to an inhibitor's H": 2.18}, "height_of_its_Hf_above_the_undisturbed_layer's_highest_heavy_atom_Å": 3.1, "bader_charge_of_the_bound_molecule_e": -0.01}, "reactions": [{"sort": "scission of one of its C–H bonds", "equation": "HfCp(NMe₂)₃ → C₁₁H₂₂HfN₃* + H*, by C–H scission", "outcome": "DFT converged a saddle, which in the learned potential leads from the whole precursor to the products.", "doubts": ["Some of these results are doubtful; see the notes after them."], "values": [{"quantity": "energy of the saddle, from the layer and the gas apart", "eV": {"r²SCAN+rVV10": 0.99, "optB88-vdW": 0.99, "rev-vdW-DF2": 1.29}, "agreement": "The slab's 3 methods with dispersion agree on the sign, and span 0.30 eV, or 30% of r²SCAN+rVV10's value."}, {"quantity": "barrier, from the bound precursor to the saddle", "eV": {"r²SCAN+rVV10": 1.82, "optB88-vdW": 2.01, "rev-vdW-DF2": 1.99}, "agreement": "The slab's 3 methods with dispersion span 0.19 eV, or 10% of r²SCAN+rVV10's value."}, {"quantity": "that top less the same reaction's on the clean face, each from its own reactants apart, in its own cell and at its own best site, which needn't be the same one", "eV": {"r²SCAN+rVV10": 1.64, "optB88-vdW": 1.52, "rev-vdW-DF2": 1.63}, "agreement": "The slab's 3 methods with dispersion agree on the sign, and span 0.12 eV, or 7% of r²SCAN+rVV10's value."}, {"quantity": "reaction energy with all the products on the surface, from the layer and the gas apart", "eV": {"r²SCAN+rVV10": 0.43, "optB88-vdW": 0.48, "rev-vdW-DF2": 0.79}, "agreement": "The slab's 3 methods with dispersion agree on the sign, and span 0.36 eV, or 84% of r²SCAN+rVV10's value."}], "states": [{"state": "the reaction's top", "energy_eV": 0.99, "lengths_Å": {"C201–H205": 2.01, "H205–Cu108": 3.14, "C201–Cu108": 4.11}, "height_of_its_Hf_above_the_undisturbed_layer's_highest_heavy_atom_Å": 1.7, "bonded_neighbours_Å": {"Cu108": "9 Cu at 2.44 to 2.56", "C201": "H206 1.08, H207 1.09, N200 1.37", "H205": "Cu89 1.78, Cu88 1.84"}, "bader_charges_e": {"Cu108": -0.03, "C201": 0.41, "H205": -0.24}, "moments_muB": {"cell": 0.46, "Cu108": 0.0, "C201": 0.26, "H205": -0.01}, "work_function_eV": 1.77, "dipole_e_Å": 2.6}, {"state": "the products on the surface", "energy_eV": 0.43, "lengths_Å": {"C201–H205": 3.22, "H205–Cu108": 3.95, "C201–Cu108": 4.34}, "height_of_its_Hf_above_the_undisturbed_layer's_highest_heavy_atom_Å": 2.4, "bonded_neighbours_Å": {"Cu108": "9 Cu at 2.46 to 2.56", "C201": "H206 1.08, H207 1.09, N200 1.36", "H205": "Cu93 1.73, Cu89 1.74, Cu88 1.75"}, "bader_charges_e": {"Cu108": -0.04, "C201": 0.39, "H205": -0.33}, "moments_muB": {"cell": 1.0, "Cu108": 0.0, "C201": 0.49, "H205": 0.0}, "work_function_eV": 1.85, "dipole_e_Å": 2.54}], "positions_Å": {"the reaction's top": "Cu88 5.14 3.77 12.16; Cu89 7.24 5.02 12.15; Cu108 7.26 7.53 12.11; Hf179 5.84 5.30 18.28; C180 7.58 4.17 19.66; C181 7.82 3.76 18.33; C182 6.74 2.94 17.92; C183 5.84 2.85 19.00; C184 6.35 3.61 20.07; H185 8.21 4.82 20.25; H186 8.66 4.04 17.71; H187 6.62 2.47 16.95; H188 4.91 2.29 19.00; H189 5.88 3.76 21.03; C190 5.79 7.74 20.28; N191 6.41 7.04 19.17; C192 7.73 7.57 18.90; H193 5.65 8.81 20.05; H194 6.42 7.69 21.18; H195 4.82 7.30 20.51; H196 8.22 7.02 18.10; H197 8.38 7.53 19.80; H198 7.69 8.63 18.58; C199 6.49 7.17 15.89; N200 6.17 5.78 16.22; C201 6.55 4.94 15.22; H202 6.08 7.85 16.64; H203 6.09 7.43 14.90; H204 7.57 7.33 15.84; H205 5.89 4.98 13.32; H206 6.29 3.89 15.29; H207 7.43 5.20 14.64; C208 3.19 6.60 18.47; N209 3.90 5.42 18.93; C210 3.01 4.57 19.68; H211 2.33 6.33 17.83; H212 3.85 7.25 17.90; H213 2.79 7.18 19.32; H214 3.53 3.72 20.11; H215 2.53 5.12 20.51; H216 2.19 4.18 19.05"}, "notes_on_the_results": {"doubts": ["Its product has a HfC₁₁H₂₂N₃ with no bond to the face or the layer. Whether that would stay wasn't calculated.", "The search moved inhibitors by up to 3.0 Å across the face, and the energies include that. No barrier to those moves was calculated, so the layer may block more than this shows."]}}, {"sort": "scission of its Hf–NMe₂ bond", "equation": "HfCp(NMe₂)₃ → Hf(C₅H₅)(NMe₂)₂* + NMe₂*"}], "not_searched": ["No attack on the inhibitor was searched, since none of the usual sorts suits it and this precursor.", "The clean face's reaction HfCp(NMe₂)₃ → Hf(NMe₂)₃* + C₅H₅* wasn't searched here."], "rates": {"celsius": [150, 250, 350], "gas_pressure_Pa": 10, "log10_collisions_with_a_site_per_second": [4.1, 4.1, 4.0], "the_whole_molecule": {"vibrations": "estimated", "entropy_of_adsorption_J_per_mol_K_at_250_C_and_1_bar": -215, "desorption": {"log10_prefactor_per_second_at_250_C": 19.1, "arrhenius_activation_energy_eV_at_250_C": {"r²SCAN+rVV10": 0.71, "optB88-vdW": 0.91}, "log10_rate_constant_per_second": {"r²SCAN+rVV10": [10.6, 12.2, "at once"], "rev-vdW-DF2": [12.1, "at once", "at once"], "optB88-vdW": [8.2, 10.3, 11.7], "spread": [3.9, null, null]}}, "log10_share_of_sites_taken_if_it_did_not_react": {"r²SCAN+rVV10": [-6.5, -8.2, -9.3], "rev-vdW-DF2": [-8.0, -9.4, -10.3], "optB88-vdW": [-4.1, -6.3, -7.7], "spread": [3.9, 3.1, 2.6]}}, "reactions": [{"equation": "HfCp(NMe₂)₃ → C₁₁H₂₂HfN₃* + H*, by C–H scission", "note": "By r²SCAN+rVV10 at 150 °C its H could return within a second, so its rate holds only if that H is carried off.", "vibrations": "estimated", "over_its_transition_state_from_the_bound_molecule": {"log10_prefactor_per_second_at_250_C": 11.7, "arrhenius_activation_energy_eV_at_250_C": {"r²SCAN+rVV10": 1.69, "rev-vdW-DF2": 1.86, "optB88-vdW": 1.88}, "log10_rate_constant_per_second": {"r²SCAN+rVV10": [-8.4, -4.5, -1.9], "rev-vdW-DF2": [-10.4, -6.1, -3.3], "optB88-vdW": [-10.7, -6.4, -3.5], "spread": [2.3, 1.9, 1.6]}}, "log10_reverse_rate_constant_per_second": {"r²SCAN+rVV10": [4.7, 6.0, 7.0], "rev-vdW-DF2": [5.6, 6.7, 7.6], "optB88-vdW": [5.4, 6.6, 7.5], "spread": [0.9, 0.7, 0.6]}, "log10_chance_that_a_colliding_molecule_reacts_before_it_leaves": {"r²SCAN+rVV10": [-19.0, -16.8, -15.2], "rev-vdW-DF2": [-22.5, -19.6, -17.6], "optB88-vdW": [-18.9, -16.7, -15.2], "spread": [3.6, 2.9, 2.4]}, "log10_rate_per_site_per_second_if_it_were_the_only_reaction": {"r²SCAN+rVV10": [-14.8, -12.7, -11.2], "rev-vdW-DF2": [-18.4, -15.6, -13.6], "optB88-vdW": [-14.8, -12.7, -11.2], "spread": [3.6, 2.9, 2.4]}}, {"equation": "HfCp(NMe₂)₃ → Hf(C₅H₅)(NMe₂)₂* + NMe₂*"}]}}, "on_the_layer_with_one_molecule_missing": {"the_layer_alone": {"room_above_the_roomiest_site_Å": 2.9, "work_function_eV": 2.14, "dipole_e_Å": 2.32}, "binding": {"value": {"quantity": "adsorption energy of the whole precursor, which is negative where it binds", "eV": {"r²SCAN+rVV10": -0.99, "optB88-vdW": -1.12, "rev-vdW-DF2": -0.77}, "agreement": "The slab's 3 methods with dispersion agree on the sign, and span 0.35 eV, or 35% of r²SCAN+rVV10's value."}, "held_by": "no bond or hydrogen bond, going by distances", "shortest_distances_Å": {"its H to an inhibitor's H": 2.09}, "height_of_its_Hf_above_the_undisturbed_layer's_highest_heavy_atom_Å": 2.1, "bader_charge_of_the_bound_molecule_e": -0.02}, "reactions": [{"sort": "scission of one of its C–H bonds", "equation": "HfCp(NMe₂)₃ → C₁₁H₂₂HfN₃* + H*, by C–H scission", "outcome": "It was proposed on the full layer, and DFT began from that layer's structures less the missing molecule, since the search here had found nothing as low. DFT converged a saddle.", "doubts": ["Its way in between the inhibitors wasn't followed all the way from the gas, and may have a higher point.", "Some of these results are doubtful; see the notes after them."], "values": [{"quantity": "energy of the saddle, from the layer and the gas apart", "eV": {"r²SCAN+rVV10": 0.68, "optB88-vdW": 0.74, "rev-vdW-DF2": 1.02}, "agreement": "The slab's 3 methods with dispersion agree on the sign, and span 0.34 eV, or 50% of r²SCAN+rVV10's value."}, {"quantity": "barrier, from the bound precursor to the saddle", "eV": {"r²SCAN+rVV10": 1.66, "optB88-vdW": 1.86, "rev-vdW-DF2": 1.78}, "agreement": "The slab's 3 methods with dispersion span 0.20 eV, or 12% of r²SCAN+rVV10's value."}, {"quantity": "that top less the same reaction's on the clean face, each from its own reactants apart, in its own cell and at its own best site, which needn't be the same one", "eV": {"r²SCAN+rVV10": 1.32, "optB88-vdW": 1.28, "rev-vdW-DF2": 1.36}, "agreement": "The slab's 3 methods with dispersion agree on the sign, and span 0.08 eV, or 6% of r²SCAN+rVV10's value."}, {"quantity": "reaction energy with all the products on the surface, from the layer and the gas apart", "eV": {"r²SCAN+rVV10": 0.24, "optB88-vdW": 0.34, "rev-vdW-DF2": 0.64}, "agreement": "The slab's 3 methods with dispersion agree on the sign, and span 0.40 eV, or 167% of r²SCAN+rVV10's value."}], "states": [{"state": "the reaction's top", "energy_eV": 0.68, "lengths_Å": {"C187–H191": 2.09, "H191–Cu108": 3.15, "C187–Cu108": 4.09}, "height_of_its_Hf_above_the_undisturbed_layer's_highest_heavy_atom_Å": 1.5, "bonded_neighbours_Å": {"Cu108": "9 Cu at 2.43 to 2.60", "C187": "H193 1.08, H192 1.08, N186 1.34", "H191": "Cu89 1.76, Cu88 1.78"}, "bader_charges_e": {"Cu108": -0.02, "C187": 0.49, "H191": -0.26}, "moments_muB": {"cell": 0.43, "Cu108": 0.0, "C187": 0.24, "H191": -0.01}, "work_function_eV": 1.95, "dipole_e_Å": 2.46}, {"state": "the products on the surface", "energy_eV": 0.24, "lengths_Å": {"C187–H191": 4.52, "H191–Cu108": 3.95, "C187–Cu108": 3.82}, "height_of_its_Hf_above_the_undisturbed_layer's_highest_heavy_atom_Å": 1.9, "bonded_neighbours_Å": {"Cu108": "9 Cu at 2.46 to 2.58", "C187": "H192 1.08, H193 1.09, N186 1.36", "H191": "Cu89 1.73, Cu88 1.74, Cu93 1.75"}, "bader_charges_e": {"Cu108": -0.02, "C187": 0.39, "H191": -0.33}, "moments_muB": {"cell": 0.96, "Cu108": 0.0, "C187": 0.48, "H191": 0.0}, "work_function_eV": 2.19, "dipole_e_Å": 2.26}], "positions_Å": {"the reaction's top": "Cu88 5.12 3.76 12.16; Cu89 7.23 5.01 12.14; Cu108 7.26 7.54 12.09; Hf165 5.44 6.26 17.97; C166 6.64 5.25 19.90; C167 7.01 4.48 18.77; C168 5.85 3.78 18.33; C169 4.78 4.13 19.18; C170 5.26 5.05 20.14; H171 7.29 5.91 20.46; H172 7.98 4.44 18.30; H173 5.80 3.13 17.48; H174 3.76 3.78 19.09; H175 4.68 5.51 20.93; C176 5.51 9.16 19.22; N177 6.20 8.07 18.58; C178 7.63 8.24 18.62; H179 5.74 10.12 18.73; H180 5.82 9.27 20.28; H181 4.43 9.01 19.19; H182 8.14 7.39 18.16; H183 8.01 8.36 19.65; H184 7.95 9.14 18.05; C185 6.48 7.34 15.36; N186 6.15 6.05 15.97; C187 6.54 5.01 15.22; H188 6.54 8.12 16.11; H189 5.71 7.61 14.62; H190 7.42 7.28 14.81; H191 5.86 4.96 13.24; H192 6.20 4.01 15.47; H193 7.41 5.12 14.60; C194 3.24 7.78 16.92; N195 3.48 6.78 17.96; C196 2.28 6.44 18.67; H197 2.57 7.40 16.13; H198 4.17 8.07 16.43; H199 2.79 8.69 17.34; H200 2.48 5.75 19.48; H201 1.80 7.34 19.10; H202 1.53 5.97 18.01"}, "notes_on_the_results": {"doubts": ["Its saddle wasn't followed down to the reactants and the products.", "Its product has a HfC₁₁H₂₂N₃ with no bond to the face or the layer. Whether that would stay wasn't calculated.", "The search moved inhibitors by up to 2.4 Å across the face, and the energies include that. No barrier to those moves was calculated, so the layer may block more than this shows."]}}, {"sort": "scission of its Hf–NMe₂ bond", "equation": "HfCp(NMe₂)₃ → Hf(C₅H₅)(NMe₂)₂* + NMe₂*", "outcome": "DFT converged a saddle, which in the learned potential leads from the whole precursor to the products.", "doubts": ["Some of these results are doubtful; see the notes after them."], "values": [{"quantity": "energy of the saddle, from the layer and the gas apart", "eV": {"r²SCAN+rVV10": 1.93, "optB88-vdW": 1.85, "rev-vdW-DF2": 2.17}, "agreement": "The slab's 3 methods with dispersion agree on the sign, and span 0.32 eV, or 17% of r²SCAN+rVV10's value."}, {"quantity": "barrier, from the bound precursor to the saddle", "eV": {"r²SCAN+rVV10": 2.92, "optB88-vdW": 2.97, "rev-vdW-DF2": 2.94}, "agreement": "The slab's 3 methods with dispersion span 0.05 eV, or 2% of r²SCAN+rVV10's value."}, {"quantity": "that top less the same reaction's on the clean face, each from its own reactants apart, in its own cell and at its own best site, which needn't be the same one", "eV": {"r²SCAN+rVV10": 2.71, "optB88-vdW": 2.25, "rev-vdW-DF2": 2.37}, "agreement": "The slab's 3 methods with dispersion agree on the sign, and span 0.46 eV, or 17% of r²SCAN+rVV10's value."}, {"quantity": "reaction energy with all the products on the surface, from the layer and the gas apart", "eV": {"r²SCAN+rVV10": 1.35, "optB88-vdW": 1.35, "rev-vdW-DF2": 1.63}, "agreement": "The slab's 3 methods with dispersion agree on the sign, and span 0.28 eV, or 21% of r²SCAN+rVV10's value."}], "states": [{"state": "the reaction's top", "energy_eV": 1.93, "lengths_Å": {"Hf165–N177": 3.41, "N177–Cu82": 2.06}, "height_of_its_Hf_above_the_undisturbed_layer's_highest_heavy_atom_Å": 1.2, "bonded_neighbours_Å": {"Cu82": "N177 2.06, 9 Cu at 2.50 to 2.67", "Hf165": "N195 2.02, N186 2.03, H179 2.11, H184 2.22, C167 2.48, C168 2.49, C169 2.49, C166 2.49, C170 2.51", "N177": "C176 1.40, C178 1.41, Cu82 2.06"}, "bader_charges_e": {"Cu82": 0.19, "Hf165": 2.23, "N177": -1.1}, "work_function_eV": 1.66, "dipole_e_Å": 2.69}, {"state": "the products on the surface", "energy_eV": 1.35, "lengths_Å": {"Hf165–N177": 3.64, "N177–Cu82": 2.03}, "height_of_its_Hf_above_the_undisturbed_layer's_highest_heavy_atom_Å": 1.2, "bonded_neighbours_Å": {"Cu82": "N177 2.03, 9 Cu at 2.51 to 2.68", "Hf165": "N195 2.00, N186 2.06, H179 2.07, H180 2.13, C168 2.47, C169 2.48, C167 2.48, C170 2.50, C166 2.50, C176 2.60, C196 2.77", "N177": "C176 1.36, C178 1.43, Cu82 2.03"}, "bader_charges_e": {"Cu82": 0.2, "Hf165": 2.23, "N177": -1.11}, "work_function_eV": 1.55, "dipole_e_Å": 2.79}], "notes_on_the_results": {"doubts": ["The search moved inhibitors by up to 2.5 Å across the face, and the energies include that. No barrier to those moves was calculated, so the layer may block more than this shows."]}}], "not_searched": ["No attack on the inhibitor was searched, since none of the usual sorts suits it and this precursor.", "The clean face's reaction HfCp(NMe₂)₃ → Hf(NMe₂)₃* + C₅H₅* wasn't searched here."], "rates": {"celsius": [150, 250, 350], "gas_pressure_Pa": 10, "log10_collisions_with_a_site_per_second": [4.1, 4.1, 4.0], "the_whole_molecule": {"vibrations": "estimated", "entropy_of_adsorption_J_per_mol_K_at_250_C_and_1_bar": -215, "desorption": {"log10_prefactor_per_second_at_250_C": 19.1, "arrhenius_activation_energy_eV_at_250_C": {"r²SCAN+rVV10": 0.87, "rev-vdW-DF2": 0.65, "optB88-vdW": 1.01}, "log10_rate_constant_per_second": {"r²SCAN+rVV10": [8.7, 10.7, 12.0], "rev-vdW-DF2": [11.3, 12.8, "at once"], "optB88-vdW": [7.1, 9.4, 11.0], "spread": [4.2, 3.4, null]}}, "log10_share_of_sites_taken_if_it_did_not_react": {"r²SCAN+rVV10": [-4.6, -6.6, -8.0], "rev-vdW-DF2": [-7.2, -8.7, -9.8], "optB88-vdW": [-3.0, -5.3, -6.9], "spread": [4.2, 3.4, 2.9]}}, "reactions": [{"equation": "HfCp(NMe₂)₃ → C₁₁H₂₂HfN₃* + H*, by C–H scission", "note": "By r²SCAN+rVV10 at 150 °C its H could return within a second, so its rate holds only if that H is carried off.", "vibrations": "estimated", "over_its_transition_state_from_the_bound_molecule": {"log10_prefactor_per_second_at_250_C": 11.9, "arrhenius_activation_energy_eV_at_250_C": {"r²SCAN+rVV10": 1.53, "rev-vdW-DF2": 1.65, "optB88-vdW": 1.73}, "log10_rate_constant_per_second": {"r²SCAN+rVV10": [-6.3, -2.8, -0.5], "rev-vdW-DF2": [-7.7, -4.0, -1.4], "optB88-vdW": [-8.7, -4.8, -2.1], "spread": [2.4, 2.0, 1.6]}}, "log10_reverse_rate_constant_per_second": {"r²SCAN+rVV10": [6.6, 7.6, 8.4], "rev-vdW-DF2": [7.3, 8.2, 8.9], "optB88-vdW": [6.9, 7.9, 8.6], "spread": [0.7, 0.6, 0.5]}, "log10_chance_that_a_colliding_molecule_reacts_before_it_leaves": {"r²SCAN+rVV10": [-15.0, -13.5, -12.5], "rev-vdW-DF2": [-19.0, -16.8, -15.2], "optB88-vdW": [-15.8, -14.2, -13.0], "spread": [4.0, 3.3, 2.7]}, "log10_rate_per_site_per_second_if_it_were_the_only_reaction": {"r²SCAN+rVV10": [-10.9, -9.5, -8.5], "rev-vdW-DF2": [-14.9, -12.7, -11.2], "optB88-vdW": [-11.7, -10.1, -9.0], "spread": [4.0, 3.2, 2.7]}}, {"equation": "HfCp(NMe₂)₃ → Hf(C₅H₅)(NMe₂)₂* + NMe₂*", "note": "By r²SCAN+rVV10 at 150 °C its product mostly falls back, so its rate rests on the assumed further step, and would be higher if that is quicker, as when its parts move apart on the metal or one of them desorbs.", "vibrations": "estimated", "over_its_transition_state_from_the_bound_molecule": {"log10_prefactor_per_second_at_250_C": 11.7, "log10_rate_constant_per_second": {"r²SCAN+rVV10": [-22.6, -16.0, -11.6], "rev-vdW-DF2": [-22.8, -16.2, -11.7], "optB88-vdW": [-23.2, -16.5, -12.0], "spread": [0.6, 0.5, 0.4]}}, "log10_rate_per_site_per_second_if_it_were_the_only_reaction": {"r²SCAN+rVV10": [-33.2, -30.1, -28.0], "rev-vdW-DF2": [-36.5, -32.8, -30.3], "optB88-vdW": [-33.2, -30.1, -28.0], "spread": [3.3, 2.7, 2.3]}}]}}, "run_times": ["annealing of the layer with the learned potential PET-MAD and D3(BJ), 2 runs (164 to 178 atoms): 568 to 615 s each on 16 vCPUs (AMD EPYC, Intel Xeon).", "search for the precursor's poses on the layer with the learned potential PET-MAD and D3(BJ), 2 runs (202 to 216 atoms): 1,208 to 1,470 s each on 16 vCPUs (AMD EPYC).", "search for the precursor's reaction in the layer with the learned potential PET-MAD and D3(BJ), 4 runs (202 to 216 atoms): 4,022 to 5,409 s each on 16 vCPUs (AMD EPYC).", "r²SCAN+rVV10 relaxation of a molecule in the DFT code, with the learned potential PET-MAD choosing the steps (38 atoms): 99 s on 16 vCPUs (AMD EPYC).", "r²SCAN+rVV10 single point of a molecule in the DFT code, with a search for lower electronic states (38 atoms): 65 s on 16 vCPUs (AMD EPYC).", "r²SCAN+rVV10 relaxation, with the learned potential PET-MAD choosing the steps, 18 runs (164 to 216 atoms): 66 to 3,155 s each on 16 vCPUs (AMD EPYC, Intel Xeon).", "anneals by molecular dynamics, and relaxations with a learned potential, and not DFT, 10 runs (202 to 216 atoms): 137 to 345 s each on one shared H100.", "r²SCAN+rVV10 single point, with a search for lower electronic states, 12 runs (164 to 216 atoms): 1,462 to 6,935 s each on 16 vCPUs (AMD EPYC, Intel Xeon).", "r²SCAN+rVV10 search for a saddle in the DFT code, with the learned potential PET-MAD choosing the steps, 8 runs (202 to 216 atoms): 638 to 4,591 s each on 16 vCPUs (AMD EPYC, Intel Xeon).", "r²SCAN+rVV10 relaxation, with the learned potential PET-MAD choosing the steps, 2 runs (202 to 216 atoms): 749 to 1,080 s each on 32 vCPUs (AMD EPYC, Intel Xeon).", "r²SCAN+rVV10 single point, with a search for lower electronic states, 3 runs (202 to 216 atoms): 536 to 2,303 s each on 32 vCPUs (AMD EPYC, Intel Xeon).", "r²SCAN+rVV10 held relaxation, with the learned potential PET-MAD choosing the steps (216 atoms): 524 s on 16 vCPUs (Intel Xeon).", "rev-vdW-DF2 single point, with a search for lower electronic states, 8 runs (164 to 216 atoms): 715 to 2,313 s each on 16 vCPUs (AMD EPYC, Intel Xeon).", "optB88-vdW single point, with a search for lower electronic states, 8 runs (164 to 216 atoms): 656 to 1,953 s each on 16 vCPUs (AMD EPYC, Intel Xeon).", "rev-vdW-DF2 single point of a molecule in the DFT code, with a search for lower electronic states (38 atoms): 35 s on 16 vCPUs (AMD EPYC).", "optB88-vdW single point of a molecule in the DFT code, with a search for lower electronic states (38 atoms): 25 s on 16 vCPUs (AMD EPYC).", "rev-vdW-DF2 single point, with a search for lower electronic states, 5 runs (202 to 216 atoms): 502 to 1,716 s each on 32 vCPUs (AMD EPYC, Intel Xeon).", "optB88-vdW single point, with a search for lower electronic states, 5 runs (202 to 216 atoms): 443 to 1,391 s each on 32 vCPUs (AMD EPYC, Intel Xeon).", "a run of the DFT code that needed more memory, 3 runs (202 atoms): 975 to 1,879 s each on 16 vCPUs (AMD EPYC, Intel Xeon)."]}